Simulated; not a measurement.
{"formula": "AgSnSe2", "space_group": "P4/mmm", "property": "relaxed structure and formation energy", "method": {"name": "r²SCAN", "program": "dft", "known_error": "On compounds other than oxides and halides in our tests, it missed measured formation enthalpies by 0.06 eV per atom and volumes by 1.6% on average. Its competing phases and elements may have used any of our builds. Put on one zero, their energies agreed within 0.13 meV per atom in nine of ten, but about one magnetic run in fifty ended in another state."}, "notes": ["A learned potential took the relaxation's first steps, and DFT finished it. No distortion of lower symmetry was looked for, except any that an order of spins or orbitals brings, so the crystal may be unstable against one.", "The values with spin–orbit coupling rest on a further run, with no atom moved. All the others leave it out.", "The hull is built from a list of measured and predicted phases of these elements, in the same method. Most of those were relaxed by a learned potential and then loosely by DFT, which in a few left the potential's cell as it was.", "In our tests the cohesive energies of 22 transition metals missed by 0.4 eV per atom on average, and a compound carries its elements' errors in proportion.", "The states at the Fermi level are averaged over about 0.1 eV.", "A label such as Se1 counts that element's sites, in the structure's order.", "The formation energy is relative to fcc Ag, grey Sn and trigonal Se."], "values": {"formation_energy_eV_per_atom": -0.269, "energy_above_hull_meV_per_atom": 68, "cohesive_energy_eV_per_atom": 3.07, "band_gap_eV": 0.0, "states_at_fermi_level_per_eV_per_atom": 0.49, "unenhanced_sommerfeld_coefficient_mJ_per_K2_per_mol_of_atoms": 1.16, "density_g_per_cm3": 6.84, "volume_Å3_per_atom": 23.33, "magnetic_order": "none", "formation_energy_with_spin_orbit_eV_per_atom": -0.263, "band_gap_with_spin_orbit_eV": 0.0, "states_at_fermi_level_with_spin_orbit_per_eV_per_atom": 0.5, "dimensions_of_bonding": 3, "is_polar": false, "nearest_neighbours_Å": {"Ag–Se": 2.82, "Sn–Se": 2.82}, "neighbours": {"Ag": "6 Se (2 at 2.82 and 4 at 2.88 Å) [AgSe₆ octahedron]", "Sn": "6 Se (2 at 2.82 and 4 at 2.88 Å) [SnSe₆ octahedron]", "Se1": "2 Ag at 2.82 Å and 4 Sn at 2.88 Å", "Se2": "2 Sn at 2.82 Å and 4 Ag at 2.88 Å"}, "lowest_mixture_of_other_formulas": [{"formula": "Ag8SnSe6", "space_group": "Pmn2_1", "share_of_atoms": 0.417, "formation_energy_eV_per_atom": -0.212, "structure_is_from": "the Materials Project"}, {"formula": "AgSn4Se8", "space_group": "R-3m", "share_of_atoms": 0.361, "formation_energy_eV_per_atom": -0.402, "structure_is_from": "Alexandria"}, {"formula": "SnSe", "space_group": "Pnma", "share_of_atoms": 0.222, "formation_energy_eV_per_atom": -0.455, "structure_is_from": "the Materials Project"}], "energy_above_that_mixture_meV_per_atom": 65}, "measured": ["Measured on AgSnSe2 (cubic, Fm-3m): density 6.98 g/cm³ (X-ray density).", "Measured on AgSnSe2 (cubic, Fm-3m): density 6.97 g/cm³.", "Measured on AgSnSe2 (Fm-3m): formation enthalpy -148 kJ/mol, or -0.383 eV/atom (298 K, EMF).", "Measured on AgSnSe2 (cubic, Fm-3m): formation enthalpy -124.9 kJ/mol, or -0.3236 eV/atom (298 K, saturated solid solution based on AgSnSe2, extrapolated from 483-583 K, galvanic cell EMF).", "Measured on AgSnSe2 (Fm-3m): formation enthalpy -124.9 kJ/mol, or -0.3236 eV/atom (298 K, saturated solid solution based on AgSnSe2, extrapolated from 210-310 C, galvanic cell EMF)."], "structure": {"cell": {"a": 4.071, "c": 5.632}, "sites": [["Ag", "1a", 0, 0, 0], ["Sn", "1d", 0.5, 0.5, 0.5], ["Se", "1b", 0, 0, 0.5], ["Se", "1c", 0.5, 0.5, 0]], "relaxed_in": "r²SCAN", "before_relaxation": {"source": "a calculated one from the Open Quantum Materials Database", "space_group": "P4/mmm", "cell": {"a": 4.088, "c": 5.691}, "sites": [["Ag", "1a", 0, 0, 0], ["Sn", "1d", 0.5, 0.5, 0.5], ["Se", "1b", 0, 0, 0.5], ["Se", "1c", 0.5, 0.5, 0]]}}, "notes_on_the_results": {"notes": ["Through its 6 Se, Ag shares edges with 4 Ag and 8 Sn, and corners with 6 Ag (Ag–Se–Ag 180°). Through its 6 Se, Sn shares edges with 8 Ag and 4 Sn, and corners with 6 Sn (Sn–Se–Sn 180°).", "The crystal lies 68 meV per atom above another structure of this formula, one from the Materials Project in space group R-3m. That structure has a formation energy of −0.337 eV per atom and 23.1 Å³ per atom, and is listed with 4 atoms in its primitive cell. On its own mesh of k-points, that structure's gap is zero in r²SCAN.", "No lower state came from starting with parallel spins."]}, "run_times": {"relaxation_and_ground_state": ["The learned potential PET-MAD, first guess at the structure, which DFT may not use (4 atoms): 10 s on 4 vCPUs (Intel Xeon).", "r²SCAN single point, 4 runs (4 atoms): from 8 s (360 k-points, light settings) to 11 s (360 k-points, spin-polarised, light settings) on 4 vCPUs (Intel Xeon), summing to 38 s.", "r²SCAN relaxation (4 atoms, 392 k-points, 5 steps): 14 s on 4 vCPUs (Intel Xeon).", "r²SCAN relaxation (4 atoms, 2,268 k-points, 4 steps): 8 s on 16 vCPUs (AMD EPYC).", "r²SCAN single point with band energies (4 atoms, 490 k-points, bands at 205 k-points): 28 s on 4 vCPUs (Intel Xeon).", "r²SCAN single point with density of states (4 atoms, 1,372 k-points): 41 s on 4 vCPUs (Intel Xeon).", "r²SCAN+SOC single point with density of states (4 atoms, 1,372 k-points): 16 s on 16 vCPUs (Intel Xeon).", "Together these used 15 vCPU-minutes."]}}